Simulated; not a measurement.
{"formula": "SrCaB5O9Cl·H2O", "space_group": "P1", "property": "infrared spectrum", "method": {"name": "r²SCAN, from the harmonic vibrations at Γ and the Born charges", "program": "dft", "known_error": "In our tests of r²SCAN on 200 measured infrared and Raman lines of 41 crystals, half of the frequencies were within 1.6% and nine in ten within 7%, soft ones worst, but no intensity was compared with a measurement."}, "notes": ["By symmetry, the optical modes are 57A, seen in both Raman and infrared spectra.", "Only a few kinds of bond are examined in naming a mode's motion, so it may also stretch others.", "The lines are at their harmonic, transverse frequencies. Stability away from Γ wasn't calculated. Intensities are areas, averaged over directions and for a mole of the formula as it's written. A relative one has the largest as 100. Only the main shares of the kinetic energy are given.", "Harmonic stretches of bonds to H lie several per cent above the real ones.", "The remaining notes are on the crystal's structure and ground state.", "The gap in r²SCAN is typically 20 to 30% too narrow, by our tests."], "structure": {"cell": {"a": 6.384, "b": 6.463, "c": 6.602, "alpha": 76.87, "beta": 61.28, "gamma": 60.75}, "sites": [["Sr", "1a", -0.0085, 0.0192, -0.0017], ["Ca", "1a", 0.6705, 0.5347, 0.4598], ["H", "1a", 0.1168, 0.4171, 1.0094], ["H", "1a", 0.8805, 0.5882, -0.0495], ["B", "1a", 0.1889, 0.4231, 0.4506], ["B", "1a", 0.3235, 0.0135, 0.3416], ["B", "1a", 0.5355, 0.9667, 0.89], ["B", "1a", 0.569, 0.0933, 0.4929], ["B", "1a", 0.9751, 0.8628, 0.5511], ["O", "1a", 0.1272, 0.2626, 0.4169], ["O", "1a", 0.2232, 0.853, 0.5085], ["O", "1a", 0.3546, 0.9812, 0.1133], ["O", "1a", 0.4194, 0.3521, 0.4667], ["O", "1a", 0.4331, 0.0264, 0.7319], ["O", "1a", 0.5803, 0.9601, 0.3308], ["O", "1a", 0.8051, 0.8834, 0.8151], ["O", "1a", 0.829, 0.062, 0.4409], ["O", "1a", 0.9358, 0.4496, 0.0447], ["O", "1a", 0.9959, 0.6497, 0.4811], ["Cl", "1a", 0.4663, 0.4813, 0.9254]], "relaxed_in": "r²SCAN", "starting_structure": "a measured one from the Crystallography Open Database"}, "values": {"infrared_active_lines": 57, "strongest_line_cm-1": 976, "its_intensity_km_per_mol": 2369, "total_intensity_km_per_mol": 17132, "highest_polar_longitudinal_frequency_cm-1": 3503, "lines": [{"frequency_cm-1": 47, "symmetry": "A", "relative_intensity": 4, "raman_active": true, "kinetic_energy": "Sr 63%, Cl 16%, O 15%"}, {"frequency_cm-1": 69, "symmetry": "A", "relative_intensity": 0, "raman_active": true, "kinetic_energy": "Cl 46%, O 39%"}, {"frequency_cm-1": 115, "symmetry": "A", "relative_intensity": 1, "raman_active": true, "kinetic_energy": "Cl 49%, O 31%"}, {"frequency_cm-1": 122, "symmetry": "A", "relative_intensity": 6, "raman_active": true, "kinetic_energy": "O 33%, Sr 32%, Cl 16%"}, {"frequency_cm-1": 124, "symmetry": "A", "relative_intensity": 1, "raman_active": true, "kinetic_energy": "Sr 42%, O 21%, Cl 19%"}, {"frequency_cm-1": 145, "symmetry": "A", "relative_intensity": 1, "raman_active": true, "kinetic_energy": "O 35%, Cl 30%, Sr 17%"}, {"frequency_cm-1": 152, "symmetry": "A", "relative_intensity": 4, "raman_active": true, "kinetic_energy": "Ca 52%, O 24%, Sr 15%"}, {"frequency_cm-1": 161, "symmetry": "A", "relative_intensity": 4, "raman_active": true, "kinetic_energy": "O 40%, Ca 30%"}, {"frequency_cm-1": 168, "symmetry": "A", "relative_intensity": 0, "raman_active": true, "kinetic_energy": "O 61%, Ca 17%"}, {"frequency_cm-1": 184, "symmetry": "A", "relative_intensity": 0, "raman_active": true, "kinetic_energy": "O 85%"}, {"frequency_cm-1": 204, "symmetry": "A", "relative_intensity": 12, "raman_active": true, "kinetic_energy": "Ca 42%, O 38%"}, {"frequency_cm-1": 214, "symmetry": "A", "relative_intensity": 2, "raman_active": true, "kinetic_energy": "O 61%, Cl 19%", "motion": "shifts H₂O groups"}, {"frequency_cm-1": 222, "symmetry": "A", "relative_intensity": 3, "raman_active": true, "kinetic_energy": "Cl 44%, O 30%, Ca 20%"}, {"frequency_cm-1": 241, "symmetry": "A", "relative_intensity": 2, "raman_active": true, "kinetic_energy": "O 83%", "motion": "shifts H₂O groups"}, {"frequency_cm-1": 252, "symmetry": "A", "relative_intensity": 0, "raman_active": true, "kinetic_energy": "O 82%"}, {"frequency_cm-1": 287, "symmetry": "A", "relative_intensity": 4, "raman_active": true, "kinetic_energy": "O 54%, Ca 38%"}, {"frequency_cm-1": 334, "symmetry": "A", "relative_intensity": 0, "raman_active": true, "kinetic_energy": "O 87%"}, {"frequency_cm-1": 337, "symmetry": "A", "relative_intensity": 0, "raman_active": true, "kinetic_energy": "O 91%"}, {"frequency_cm-1": 357, "symmetry": "A", "relative_intensity": 0, "raman_active": true, "kinetic_energy": "O 89%"}, {"frequency_cm-1": 373, "symmetry": "A", "relative_intensity": 0, "raman_active": true, "kinetic_energy": "O 85%"}, {"frequency_cm-1": 427, "symmetry": "A", "relative_intensity": 0, "raman_active": true, "kinetic_energy": "O 84%, B 15%"}, {"frequency_cm-1": 446, "symmetry": "A", "relative_intensity": 0, "raman_active": true, "kinetic_energy": "O 84%, B 16%"}, {"frequency_cm-1": 460, "symmetry": "A", "relative_intensity": 0, "raman_active": true, "kinetic_energy": "O 90%"}, {"frequency_cm-1": 484, "symmetry": "A", "relative_intensity": 0, "raman_active": true, "kinetic_energy": "O 81%, B 19%"}, {"frequency_cm-1": 525, "symmetry": "A", "relative_intensity": 2, "raman_active": true, "kinetic_energy": "O 73%, B 17%"}, {"frequency_cm-1": 543, "symmetry": "A", "relative_intensity": 4, "raman_active": true, "kinetic_energy": "H 71%, O 24%", "motion": "turns H₂O groups"}, {"frequency_cm-1": 571, "symmetry": "A", "relative_intensity": 1, "raman_active": true, "kinetic_energy": "O 72%, B 24%"}, {"frequency_cm-1": 603, "symmetry": "A", "relative_intensity": 0, "raman_active": true, "kinetic_energy": "O 75%, B 24%"}, {"frequency_cm-1": 617, "symmetry": "A", "relative_intensity": 5, "raman_active": true, "kinetic_energy": "O 55%, B 38%"}, {"frequency_cm-1": 638, "symmetry": "A", "relative_intensity": 4, "raman_active": true, "kinetic_energy": "O 63%, B 34%"}, {"frequency_cm-1": 651, "symmetry": "A", "relative_intensity": 1, "raman_active": true, "kinetic_energy": "O 73%, B 24%"}, {"frequency_cm-1": 665, "symmetry": "A", "relative_intensity": 5, "raman_active": true, "kinetic_energy": "B 51%, O 39%"}, {"frequency_cm-1": 681, "symmetry": "A", "relative_intensity": 11, "raman_active": true, "kinetic_energy": "B 60%, O 36%"}, {"frequency_cm-1": 708, "symmetry": "A", "relative_intensity": 5, "raman_active": true, "kinetic_energy": "H 68%, O 18%", "motion": "turns H₂O groups"}, {"frequency_cm-1": 727, "symmetry": "A", "relative_intensity": 6, "raman_active": true, "kinetic_energy": "O 77%"}, {"frequency_cm-1": 750, "symmetry": "A", "relative_intensity": 12, "raman_active": true, "kinetic_energy": "O 63%, B 26%"}, {"frequency_cm-1": 781, "symmetry": "A", "relative_intensity": 10, "raman_active": true, "kinetic_energy": "H 51%, O 36%"}, {"frequency_cm-1": 814, "symmetry": "A", "relative_intensity": 16, "raman_active": true, "kinetic_energy": "O 52%, B 30%, H 17%"}, {"frequency_cm-1": 819, "symmetry": "A", "relative_intensity": 6, "raman_active": true, "kinetic_energy": "O 65%, B 31%"}, {"frequency_cm-1": 849, "symmetry": "A", "relative_intensity": 5, "raman_active": true, "kinetic_energy": "O 56%, B 42%", "motion": "stretches B–O"}, {"frequency_cm-1": 865, "symmetry": "A", "relative_intensity": 33, "raman_active": true, "kinetic_energy": "O 55%, B 42%", "motion": "stretches B–O"}, {"frequency_cm-1": 907, "symmetry": "A", "relative_intensity": 16, "raman_active": true, "kinetic_energy": "B 62%, O 38%", "motion": "stretches B–O"}, {"frequency_cm-1": 917, "symmetry": "A", "relative_intensity": 56, "raman_active": true, "kinetic_energy": "B 53%, O 46%", "motion": "stretches B–O"}, {"frequency_cm-1": 938, "symmetry": "A", "relative_intensity": 32, "raman_active": true, "kinetic_energy": "B 58%, O 42%", "motion": "stretches B–O"}, {"frequency_cm-1": 976, "symmetry": "A", "relative_intensity": 100, "raman_active": true, "kinetic_energy": "B 60%, O 40%", "motion": "stretches B–O"}, {"frequency_cm-1": 1004, "symmetry": "A", "relative_intensity": 69, "raman_active": true, "kinetic_energy": "B 56%, O 44%", "motion": "stretches B–O"}, {"frequency_cm-1": 1099, "symmetry": "A", "relative_intensity": 1, "raman_active": true, "kinetic_energy": "B 63%, O 36%", "motion": "stretches B–O"}, {"frequency_cm-1": 1111, "symmetry": "A", "relative_intensity": 5, "raman_active": true, "kinetic_energy": "O 59%, B 41%", "motion": "stretches B–O"}, {"frequency_cm-1": 1140, "symmetry": "A", "relative_intensity": 22, "raman_active": true, "kinetic_energy": "O 51%, B 49%", "motion": "stretches B–O"}, {"frequency_cm-1": 1163, "symmetry": "A", "relative_intensity": 1, "raman_active": true, "kinetic_energy": "B 68%, O 32%", "motion": "stretches B–O"}, {"frequency_cm-1": 1318, "symmetry": "A", "relative_intensity": 61, "raman_active": true, "kinetic_energy": "B 73%, O 27%", "motion": "stretches B–O"}, {"frequency_cm-1": 1352, "symmetry": "A", "relative_intensity": 34, "raman_active": true, "kinetic_energy": "B 75%, O 25%", "motion": "stretches B–O"}, {"frequency_cm-1": 1412, "symmetry": "A", "relative_intensity": 31, "raman_active": true, "kinetic_energy": "B 67%, O 32%", "motion": "stretches B–O"}, {"frequency_cm-1": 1442, "symmetry": "A", "relative_intensity": 17, "raman_active": true, "kinetic_energy": "B 71%, O 28%", "motion": "stretches B–O"}, {"frequency_cm-1": 1645, "symmetry": "A", "relative_intensity": 14, "raman_active": true, "kinetic_energy": "H 91%", "motion": "bends H₂O groups"}, {"frequency_cm-1": 3437, "symmetry": "A", "relative_intensity": 46, "raman_active": true, "kinetic_energy": "H 95%", "motion": "stretches O–H"}, {"frequency_cm-1": 3490, "symmetry": "A", "relative_intensity": 42, "raman_active": true, "kinetic_energy": "H 94%", "motion": "stretches O–H"}]}, "ground_state": {"method": "r²SCAN", "program": "dft", "energy_above_hull_meV_per_atom": 0, "magnetic_order": "none"}, "notes_on_the_results": {"notes": ["The Born charges, as means over directions and each element's atoms, are 2.55 for Sr, 2.45 for Ca, 0.59 for H, 2.35 for B, −1.68 for O and −1.15 for Cl. A line's dipole needn't follow from the mean Born charges, since their principal values run from 0.34 to 1.09 for H, from 1.02 to 2.93 for B and from −2.89 to −0.92 for O."]}, "run_times": {"this_property": ["r²SCAN DFPT Γ-point phonons, permittivity and Born charges with their ground state (20 atoms, 4×4×4 k-mesh, further k-points of its own for the field's response): 64 s on 16 vCPUs (Intel Xeon)."]}}